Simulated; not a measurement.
{"formula": "CaTiIr2", "space_group": "P4/mmm", "property": "plasma frequency and Fermi velocity", "method": {"name": "r²SCAN", "program": "The DFT code and BoltzTraP2 26.3.1", "known_error": "In our tests on 28 metals, its plasma frequencies missed the measured ones by 13% in the median and were mostly too high, most of all in the magnets Fe and FeSn, at 1.7 and 2.6 times the measured."}, "notes": ["BoltzTraP2 interpolated the bands from 660 irreducible k-points. The sums over the Fermi surface are at 300 K, without spin–orbit coupling. The plasma frequency is Drude's, unscreened. All electrons are taken to have one mean free path λ, which isn't calculated. Correlations that make electrons heavier are left out."], "structure": {"cell": {"a": 3.079, "c": 7.202}, "sites": [["Ca", "1a", 0, 0, 0], ["Ti", "1b", 0, 0, 0.5], ["Ir", "2h", 0.5, 0.5, 0.2944]], "relaxed_in": "r²SCAN", "starting_structure": "a calculated one from the Alexandria database"}, "values": {"plasma_frequency_eV": 5.4, "rms_fermi_velocity_1e5_m_per_s": 7.42, "resistivity_times_mean_free_path_1e-16_ohm_m2": 12.9, "lowest_plasma_frequency_eV": 5.1, "highest_plasma_frequency_eV": 5.95, "resistivity_times_mean_free_path_along_best_axis_1e-16_ohm_m2": 9.71, "resistivity_times_mean_free_path_along_worst_axis_1e-16_ohm_m2": 15.5}, "ground_state": {"method": "r²SCAN", "program": "dft", "energy_above_hull_meV_per_atom": 33, "magnetic_order": "none"}, "notes_on_the_results": {"notes": ["The plasma frequency is 5.10 eV in the ab plane and 5.95 along c, with a root mean square of 5.40. On their own k-mesh, these sums have 0.35 states per eV and atom at the Fermi level.", "The resistivity times λ is 15.5 × 10⁻¹⁶ Ω m² in the ab plane and 9.71 along c, with a harmonic mean of 12.9."]}, "run_times": {"this_property": ["r²SCAN single point with band energies, 5 runs (4 atoms, 648 k-points): from 6 s (bands at 320 k-points) to 12 s (bands at 660 k-points) on 4 vCPUs (AMD EPYC), summing to 48 s.", "BoltzTraP2, band interpolation and Boltzmann transport, 3 runs (4 atoms, 5 bands): from 12 s (115 irreducible k-points) to 15 s (660 irreducible k-points) on 4 vCPUs (AMD EPYC), summing to 42 s.", "Together these used 6.0 vCPU-minutes."]}}